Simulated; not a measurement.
{"material": "amorphous La₀.₉Ti₀.₁O₁.₅₅ on monolayer WSe₂", "family": "amorphous insulators on monolayer channels", "design": {"channel": "WSe2", "host": "La", "guest": "Ti", "share": 0.1, "nitrogen": 0}, "what": "one periodic stack of amorphous La₀.₉Ti₀.₁O₁.₅₅ and monolayer WSe₂, with two interfaces", "formula": "La38Ti4W12H8O69Se24", "method": "A stack is periodic, with one perfect trigonal prismatic sheet of 12 formula units between the two faces of a film of the insulator. The film was melted and quenched alone by the learned potential PET-MAD, with every mass set to 25 u, and four hydrogens on each face, which extra anions balance (two H₂O in an oxide). Restraints kept it within 21 Å, the anions apart, and each hydrogen on an anion near its face. That potential, with D3's dispersion, laid the sheet on the film and set the stack's height. Then r²SCAN+rVV10 relaxed its atoms for up to about eight steps at Γ, and r²SCAN at one other k-point lined up the sheet and the film's middle by the potentials at their atoms. The insulator's edges are medians over 6 cells of the glass alone, which PET-MAD quenched and r²SCAN relaxed. They are from PBE0 with 1/ε∞ of exact exchange, in one snapshot of PET-MAD's zero-point and 300 K vibrations. The sheet is cut from the 2H crystal, as r²SCAN+rVV10 relaxes that. Its edges are the free sheet's in HSE06, each moved as spin–orbit coupling moves r²SCAN's. The code is our DFT code, but for the crystal, the spin–orbit shifts and the glass's ε∞, which are VASP's.", "check_against_measurements": {"summary": "This method failed its check, against 20 barriers for holes by photoemission on MoS₂ and WS₂ of one or more layers. A change of insulator was 1.31 eV off (root mean square), where 0.5 was allowed and predicting no change gives 1.28. The values were 1.0 eV off, and the worst, one each of TiO₂ and ZnO, 2.5 eV. Three changes of channel on silica were 0.95 eV off, against 0.57. Six conduction edges by internal photoemission were from 0.4 eV too low to 1.4 eV too high. These figures are from before hydrogen was tethered to the anions in the melt. The channel's gap, which the barrier for electrons subtracts, is unchecked, as are the density, the permittivity and the bonds.", "properties": {}}, "caveats": ["The barriers rest on the dipoles of the film's faces, which the potential and the assumed amount of hydrogen set, and the standard errors leave that out. The potential feels no long-range field, and nothing keeps a film unpolarised. So a stack's barriers are for the film's middle, between faces whose own can differ by 2 eV. An insulator that is grown on a sheet may meet it quite differently, and its screening of the sheet's gap isn't included.", "A stack has a gap if r²SCAN gives it over 0.3 eV at its one k-point. The others are averaged in, and the mean is unsound if they are the majority.", "By our own rule, a cell is partly crystallised if its cations' strongest Bragg peak is over half a perfect crystal's. Glassy ones have 0.15 to 0.4 of it, and some lie between.", "The hybrid's gaps of these glasses can miss those of real films by about 2 eV either way. Silica's is 9.9 eV against a measured 8.9 (Afanas'ev and Stesmans, 2000).", "The quick quench leaves defects in some films, such as molecules of water, or silicon with under four anions."], "this_stack": {"electron_barrier_ev": 3.263, "hole_barrier_ev": 0.097, "r2scan_gap_at_one_k_point_ev": 1.097}, "mean_of_all_stacks": {"electron_barrier_ev": 3.051, "hole_barrier_ev": 0.302, "percent_with_a_gap": 100.0}, "partly_crystallised": false, "strongest_bragg_peak_of_the_cations": 0.47, "closest_pair_across_without_hydrogen": {"atoms": "Se–O", "angstrom": 2.94}, "hydrogens_on_no_anion": 0, "oxygens_with_two_or_more_hydrogens": 0, "quench_ps": 15.6, "structure_from_learned_potential": {"lattice_angstrom": [[11.424, 0.0, 0.0], [-5.712, 9.894, 0.0], [0.0, 0.0, 24.803]], "sites_fractional": [["W", 0.1576, 0.6708, 0.0777], ["Se", 0.8257, 0.3383, 0.0105], ["Se", 0.8271, 0.34, 0.1432], ["W", 0.3283, 0.0097, 0.0787], ["Se", 0.993, 0.6735, 0.0101], ["Se", 0.992, 0.6716, 0.1446], ["W", 0.1606, 0.175, 0.0788], ["Se", 0.8281, 0.841, 0.0104], ["Se", 0.8264, 0.8392, 0.1455], ["W", 0.3246, 0.5034, 0.0775], ["Se", 0.9937, 0.1721, 0.0112], ["Se", 0.9934, 0.1742, 0.1459], ["W", 0.4944, 0.8414, 0.0785], ["Se", 0.1599, 0.506, 0.0101], ["Se", 0.1598, 0.506, 0.1451], ["W", 0.4927, 0.3388, 0.0783], ["Se", 0.161, 0.0078, 0.0125], ["Se", 0.1592, 0.0066, 0.1452], ["W", 0.6628, 0.6734, 0.0772], ["Se", 0.3264, 0.3383, 0.011], ["Se", 0.3272, 0.3401, 0.1461], ["W", 0.8276, 0.0064, 0.0785], ["Se", 0.4936, 0.6738, 0.0111], ["Se", 0.4936, 0.6715, 0.142], ["W", 0.6584, 0.1728, 0.0782], ["Se", 0.3273, 0.8409, 0.0133], ["Se", 0.3236, 0.8392, 0.144], ["W", 0.8262, 0.5067, 0.0771], ["Se", 0.4935, 0.1732, 0.0106], ["Se", 0.4937, 0.1737, 0.1461], ["W", 0.9921, 0.839, 0.0782], ["Se", 0.6584, 0.5048, 0.0104], ["Se", 0.6604, 0.5066, 0.1449], ["W", 0.9944, 0.3397, 0.0774], ["Se", 0.6598, 0.0062, 0.0122], ["Se", 0.6611, 0.0078, 0.1454], ["La", 0.2642, 0.2358, 0.7231], ["La", 0.2922, 0.159, 0.3267], ["O", 0.2674, 0.9673, 0.2739], ["La", 0.9415, 0.6978, 0.6958], ["O", 0.7334, 0.3439, 0.569], ["O", 0.8046, 0.2064, 0.2785], ["O", 0.9779, 0.0779, 0.4272], ["O", 0.4135, 0.148, 0.7415], ["O", 0.0778, 0.5794, 0.7172], ["O", 0.7576, 0.0771, 0.3845], ["O", 0.766, 0.0695, 0.8883], ["La", 0.0282, 0.3614, 0.7834], ["O", 0.0508, 0.0519, 0.3], ["La", 0.9387, 0.6817, 0.8485], ["La", 0.5778, 0.8572, 0.4084], ["O", 0.7275, 0.6962, 0.2944], ["O", 0.1906, 0.6814, 0.4026], ["O", 0.9015, 0.7072, 0.3831], ["O", 0.036, 0.3719, 0.4385], ["La", 0.9684, 0.8193, 0.3011], ["La", 0.6405, 0.3359, 0.7758], ["La", 0.2561, 0.5505, 0.67], ["O", 0.2893, 0.831, 0.5365], ["O", 0.7419, 0.5547, 0.6446], ["O", 0.0907, 0.7901, 0.7779], ["O", 0.6136, 0.7316, 0.7447], ["La", 0.2731, 0.3371, 0.583], ["O", 0.6503, 0.7001, 0.4186], ["O", 0.7947, 0.5877, 0.7723], ["O", 0.7136, 0.2942, 0.6911], ["O", 0.1005, 0.4404, 0.5978], ["Ti", 0.7101, 0.1121, 0.8226], ["La", 0.5561, 0.3042, 0.6316], ["O", 0.0576, 0.684, 0.2802], ["La", 0.3812, 0.9669, 0.6858], ["La", 0.8446, 0.1666, 0.4734], ["O", 0.4272, 0.726, 0.4748], ["La", 0.2824, 0.7723, 0.3123], ["La", 0.8832, 0.8488, 0.4467], ["O", 0.8422, 0.8331, 0.8314], ["O", 0.7429, 0.9281, 0.4917], ["O", 0.5598, 0.1237, 0.8334], ["O", 0.4765, 0.0666, 0.6045], ["La", 0.3069, 0.0163, 0.8268], ["Ti", 0.3349, 0.3479, 0.8592], ["O", 0.7107, 0.4964, 0.8721], ["O", 0.9763, 0.8383, 0.5306], ["O", 0.3052, 0.8392, 0.8859], ["O", 0.1209, 0.0709, 0.7878], ["O", 0.8617, 0.8558, 0.669], ["La", 0.2486, 0.4991, 0.3969], ["La", 0.3114, 0.6303, 0.8759], ["La", 0.5239, 0.6379, 0.2672], ["O", 0.7872, 0.4272, 0.3338], ["La", 0.9393, 0.458, 0.2676], ["O", 0.6416, 0.9786, 0.7658], ["La", 0.8746, 0.9507, 0.5786], ["O", 0.2189, 0.2894, 0.3694], ["Ti", 0.4904, 0.7964, 0.7613], ["O", 0.5087, 0.759, 0.8364], ["O", 0.3018, 0.613, 0.7718], ["La", 0.948, 0.5188, 0.4174], ["O", 0.7038, 0.5173, 0.4707], ["O", 0.0864, 0.9014, 0.8876], ["La", 0.8264, 0.5889, 0.5503], ["O", 0.0789, 0.435, 0.3216], ["La", 0.2045, 0.5949, 0.5247], ["O", 0.7827, 0.0951, 0.5834], ["O", 0.4963, 0.3932, 0.557], ["O", 0.4791, 0.4042, 0.2886], ["O", 0.8066, 0.295, 0.8063], ["La", 0.1971, 0.1842, 0.4575], ["O", 0.4242, 0.6633, 0.3405], ["O", 0.9993, 0.581, 0.5062], ["La", 0.5683, 0.2689, 0.4892], ["O", 0.1733, 0.3429, 0.8486], ["O", 0.4591, 0.8034, 0.2497], ["O", 0.0967, 0.5888, 0.8335], ["La", 0.305, 0.9153, 0.4436], ["O", 0.9025, 0.1304, 0.8011], ["La", 0.5299, 0.9258, 0.5511], ["O", 0.4476, 0.7874, 0.6861], ["Ti", 0.1781, 0.6897, 0.7724], ["O", 0.1925, 0.007, 0.3957], ["O", 0.5509, 0.039, 0.4758], ["O", 0.2977, 0.4216, 0.4867], ["O", 0.4395, 0.3841, 0.7988], ["La", 0.6183, 0.6304, 0.8278], ["La", 0.8648, 0.2948, 0.6265], ["La", 0.8362, 0.9381, 0.7512], ["O", 0.4435, 0.95, 0.3657], ["O", 0.11, 0.3224, 0.7051], ["La", 0.2054, 0.9737, 0.5745], ["O", 0.403, 0.4422, 0.6719], ["O", 0.756, 0.2959, 0.4371], ["O", 0.0944, 0.1313, 0.5483], ["La", 0.5297, 0.596, 0.5042], ["O", 0.6982, 0.7185, 0.5679], ["O", 0.1618, 0.8436, 0.6548], ["O", 0.2865, 0.183, 0.8849], ["La", 0.5982, 0.648, 0.6513], ["La", 0.9823, 0.184, 0.3417], ["La", 0.6618, 0.5261, 0.372], ["O", 0.5012, 0.2728, 0.3941], ["O", 0.2931, 0.1691, 0.6357], ["O", 0.4326, 0.5112, 0.8928], ["La", 0.0226, 0.0726, 0.8655], ["O", 0.3496, 0.8567, 0.7727], ["La", 0.6423, 0.1866, 0.3582], ["O", 0.3263, 0.1011, 0.4988], ["O", 0.394, 0.6046, 0.5866], ["H", 0.4639, 0.8479, 0.2161], ["H", 0.5328, 0.3895, 0.2622], ["H", 0.7675, 0.1393, 0.2505], ["H", 0.2548, 0.9615, 0.2354], ["H", 0.6763, 0.4564, 0.9069], ["H", 0.7042, 0.0408, 0.9183], ["H", 0.1278, 0.9101, 0.9223], ["H", 0.3384, 0.8785, 0.9209]]}, "structure_after_r2scan": {"lattice_angstrom": [[11.424, 0.0, 0.0], [-5.712, 9.894, 0.0], [0.0, 0.0, 24.803]], "sites_fractional": [["W", 0.1159, 0.6965, 0.0756], ["Se", 0.7826, 0.3621, 0.0075], ["Se", 0.783, 0.3626, 0.1421], ["W", 0.2834, 0.0301, 0.0765], ["Se", 0.9496, 0.6959, 0.0078], ["Se", 0.9494, 0.6956, 0.1432], ["W", 0.116, 0.196, 0.0761], ["Se", 0.7845, 0.8631, 0.0073], ["Se", 0.782, 0.8621, 0.1425], ["W", 0.2826, 0.5266, 0.0742], ["Se", 0.9503, 0.1952, 0.0074], ["Se", 0.9491, 0.1955, 0.143], ["W", 0.4487, 0.8624, 0.0755], ["Se", 0.1158, 0.5296, 0.0075], ["Se", 0.1171, 0.5286, 0.1418], ["W", 0.4491, 0.3619, 0.075], ["Se", 0.1168, 0.0299, 0.0089], ["Se", 0.1154, 0.0288, 0.1437], ["W", 0.6171, 0.6953, 0.0742], ["Se", 0.2817, 0.3594, 0.0075], ["Se", 0.2835, 0.3626, 0.143], ["W", 0.7834, 0.0293, 0.0749], ["Se", 0.4496, 0.6964, 0.0075], ["Se", 0.4486, 0.6929, 0.1408], ["W", 0.6154, 0.1966, 0.0751], ["Se", 0.2822, 0.8644, 0.0094], ["Se", 0.2825, 0.8612, 0.1434], ["W", 0.7836, 0.5297, 0.0751], ["Se", 0.4485, 0.195, 0.0075], ["Se", 0.4504, 0.1972, 0.1434], ["W", 0.9494, 0.862, 0.0756], ["Se", 0.6163, 0.528, 0.0073], ["Se", 0.6165, 0.5291, 0.1422], ["W", 0.9493, 0.3612, 0.0748], ["Se", 0.6148, 0.0291, 0.008], ["Se", 0.6172, 0.031, 0.1416], ["La", 0.2813, 0.2288, 0.725], ["La", 0.3132, 0.1672, 0.327], ["O", 0.3001, 0.9849, 0.2698], ["La", 0.9533, 0.6859, 0.6964], ["O", 0.7483, 0.3368, 0.568], ["O", 0.8182, 0.2034, 0.2728], ["O", 0.9829, 0.0725, 0.4274], ["O", 0.4291, 0.136, 0.7453], ["O", 0.0886, 0.5662, 0.7195], ["O", 0.7676, 0.0716, 0.382], ["O", 0.767, 0.0368, 0.8946], ["La", 0.0364, 0.345, 0.7854], ["O", 0.0738, 0.0568, 0.2947], ["La", 0.9459, 0.6652, 0.8486], ["La", 0.5859, 0.8543, 0.4087], ["O", 0.7615, 0.7174, 0.2941], ["O", 0.2052, 0.6859, 0.3935], ["O", 0.9129, 0.6998, 0.3876], ["O", 0.0674, 0.3943, 0.4518], ["La", 0.0037, 0.829, 0.3105], ["La", 0.654, 0.3198, 0.7785], ["La", 0.269, 0.5398, 0.6717], ["O", 0.3031, 0.8264, 0.5343], ["O", 0.7571, 0.5477, 0.645], ["O", 0.1012, 0.778, 0.7791], ["O", 0.6212, 0.7187, 0.7469], ["La", 0.2898, 0.3272, 0.5835], ["O", 0.6564, 0.6949, 0.416], ["O", 0.8, 0.5725, 0.7742], ["O", 0.7314, 0.2899, 0.694], ["O", 0.1115, 0.4352, 0.6006], ["Ti", 0.7182, 0.0923, 0.8289], ["La", 0.5712, 0.2932, 0.6324], ["O", 0.0791, 0.6883, 0.2732], ["La", 0.3883, 0.9534, 0.6866], ["La", 0.8525, 0.1612, 0.4739], ["O", 0.4229, 0.705, 0.4694], ["La", 0.3081, 0.7826, 0.3078], ["La", 0.8859, 0.841, 0.4492], ["O", 0.855, 0.8192, 0.8345], ["O", 0.7416, 0.9179, 0.4911], ["O", 0.5674, 0.1018, 0.8417], ["O", 0.4907, 0.0542, 0.6063], ["La", 0.3184, 0.0041, 0.828], ["Ti", 0.3449, 0.3331, 0.8634], ["O", 0.7204, 0.4828, 0.8767], ["O", 0.9892, 0.8377, 0.5316], ["O", 0.315, 0.8229, 0.8948], ["O", 0.1465, 0.0637, 0.7938], ["O", 0.871, 0.8475, 0.6713], ["La", 0.2647, 0.5007, 0.3968], ["La", 0.3178, 0.6102, 0.8759], ["La", 0.5624, 0.6657, 0.2665], ["O", 0.7962, 0.4268, 0.3301], ["La", 0.9519, 0.4571, 0.2695], ["O", 0.6514, 0.9661, 0.7707], ["La", 0.8896, 0.9465, 0.5814], ["O", 0.2256, 0.2859, 0.3695], ["Ti", 0.4979, 0.7826, 0.7641], ["O", 0.5188, 0.7461, 0.8407], ["O", 0.3153, 0.6027, 0.7746], ["La", 0.9648, 0.5179, 0.4169], ["O", 0.7079, 0.5112, 0.4705], ["O", 0.0971, 0.8782, 0.8942], ["La", 0.8349, 0.5823, 0.5502], ["O", 0.0706, 0.4191, 0.3293], ["La", 0.2068, 0.581, 0.5252], ["O", 0.8016, 0.0933, 0.5812], ["O", 0.5158, 0.3909, 0.5607], ["O", 0.499, 0.425, 0.2858], ["O", 0.8148, 0.2746, 0.8123], ["La", 0.204, 0.1771, 0.4572], ["O", 0.435, 0.6649, 0.3344], ["O", 0.015, 0.5921, 0.5049], ["La", 0.5786, 0.264, 0.4876], ["O", 0.1878, 0.337, 0.8516], ["O", 0.5037, 0.8378, 0.2466], ["O", 0.1057, 0.5755, 0.8357], ["La", 0.3113, 0.9065, 0.4415], ["O", 0.9149, 0.114, 0.8074], ["La", 0.5393, 0.9161, 0.5507], ["O", 0.4564, 0.7778, 0.6893], ["Ti", 0.188, 0.6773, 0.7745], ["O", 0.194, 0.9934, 0.3897], ["O", 0.5633, 0.0332, 0.4748], ["O", 0.3175, 0.4078, 0.4871], ["O", 0.4511, 0.3682, 0.8033], ["La", 0.6262, 0.6141, 0.8288], ["La", 0.8805, 0.2908, 0.6264], ["La", 0.8416, 0.9231, 0.7541], ["O", 0.4561, 0.9537, 0.3642], ["O", 0.1203, 0.3073, 0.7079], ["La", 0.2173, 0.9639, 0.5735], ["O", 0.4138, 0.433, 0.6744], ["O", 0.7716, 0.2939, 0.4346], ["O", 0.1083, 0.1258, 0.5495], ["La", 0.5398, 0.5915, 0.5041], ["O", 0.713, 0.716, 0.5677], ["O", 0.1689, 0.8302, 0.6546], ["O", 0.2945, 0.1707, 0.8931], ["La", 0.6112, 0.6388, 0.6511], ["La", 0.9913, 0.1745, 0.3391], ["La", 0.6753, 0.5249, 0.3717], ["O", 0.5123, 0.269, 0.3909], ["O", 0.3094, 0.1581, 0.6379], ["O", 0.4429, 0.4955, 0.8979], ["La", 0.0356, 0.0525, 0.8689], ["O", 0.3601, 0.8457, 0.7758], ["La", 0.6568, 0.1835, 0.3561], ["O", 0.3372, 0.0966, 0.497], ["O", 0.409, 0.6003, 0.5875], ["H", 0.5229, 0.9122, 0.2231], ["H", 0.5591, 0.4077, 0.264], ["H", 0.7723, 0.1244, 0.2503], ["H", 0.2616, 0.967, 0.2341], ["H", 0.6761, 0.4313, 0.9086], ["H", 0.6883, 0.9739, 0.9148], ["H", 0.162, 0.8691, 0.9163], ["H", 0.4053, 0.8851, 0.9074]]}, "definitions": "The barrier for holes is the channel's valence edge less the insulator's, and that for electrons is the insulator's conduction edge less the channel's. By our own rule, the glass's valence edge passes over one filled level for every 20 anions, which in oxides usually puts it 0.2 to 0.7 eV under the highest, and with nitrogen can put it further. Its conduction edge passes over up to as many empty levels that are spread over fewer than ten atoms.", "run_times": ["r²SCAN and HSE06 on the channel in our DFT code, 2 runs (3 to 12 atoms): 24 to 45 s each on 16 vCPUs (AMD EPYC, Intel Xeon).", "melt, quench and vibrations of the glass with PET-MAD, 6 runs (92 atoms): 1,781 to 1,910 s each on 4 vCPUs (AMD EPYC).", "r²SCAN relaxation of the glass in our DFT code, 6 runs (92 atoms): 167 to 620 s each on 16 vCPUs (AMD EPYC).", "levels of the glass in our DFT code, once with HSE06 and twice with dielectric-dependent PBE0, 6 runs (92 atoms): 241 to 458 s each on 16 vCPUs (AMD EPYC, Intel Xeon).", "melt and quench of the film with PET-MAD, 16 runs (119 atoms): 1,855 to 2,255 s each on 4 vCPUs (AMD EPYC).", "relaxation of the sheet on the film with PET-MAD and D3, 16 runs (155 atoms): 254 to 680 s each on 4 vCPUs (AMD EPYC).", "r²SCAN+rVV10 relaxation of the stack in our DFT code, 15 runs (155 atoms): 105 to 240 s each on 16 vCPUs (AMD EPYC, Intel Xeon).", "r²SCAN+rVV10 relaxation of the stack in our DFT code, with no result as it stopped with an error, 2 runs: 330 to 452 s each on 16 vCPUs (AMD EPYC)."]}